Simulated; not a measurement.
{"formula": "BaFeTeO6", "space_group": "P312", "property": "piezoelectric response", "method": {"name": "r²SCAN+U (U = 2.5 eV on Fe), from the Berry phases and stresses of strained cells, the Born charges and the vibrations at Γ, at 0 K, with those charges from Berry phases, and with the electronic permittivity in HSE06, in its magnetic order and averaged over that order's domains", "program": "dft", "known_error": "In our tests of r²SCAN on three crystals like wurtzite, d₃₃ was 2 to 20% from the measured one, and a soft crystal's coefficients, or those whose electrons' and atoms' parts largely cancel, can be much further off; none of those tests was on a magnet."}, "notes": ["Perturbation theory here doesn't take r²SCAN with spin, so the electronic permittivity, on which k² and g rest in part, is HSE06's. In our tests HSE06's electronic permittivity was 5% below the measured one in MnO, and 7 to 25% below PBEsol+U's in four oxides.", "The coefficients are the independent ones of one structural domain, in Voigt's notation, with x along a and y in the plane of a and b. e is for a held strain, and d for a free crystal. Both change sign in the inverted crystal.", "The values leave out spin–orbit coupling.", "The remaining notes are on the crystal's structure and ground state.", "In our tests on oxides, the gap in r²SCAN with a U missed measured ones by 0.5 eV on average, and was about as often too wide as too narrow.", "r²SCAN+U can choose the wrong magnetic order, or give one to a crystal that really has none."], "caution": "The crystal's structure or ground state is in some doubt; see the notes after the results.", "values": {"largest_longitudinal_e_C_per_m2": 0.52, "largest_longitudinal_d_pC_per_N": 8.4, "largest_shear_d_pC_per_N": 19.3, "size_of_hydrostatic_d_pC_per_N": 0.0, "largest_longitudinal_g_mV_m_per_N": 57.3, "largest_thickness_coupling_k2_percent": 1.1, "largest_shear_thickness_coupling_k2_percent": 5.6, "largest_clamped_film_e31f_C_per_m2": 0.81, "largest_harvesting_figure_GPa": 4.7, "e_C_per_m2": {"e14": -0.09, "e22": -0.52}, "d_pC_per_N": {"d14": -13.8, "d22": -8.4}, "elastic_constants_GPa": {"C11": 185, "C12": 89.9, "C13": 51.2, "C33": 114, "C44": 30.9, "C15": -20.1}}, "structure": {"cell": {"a": 5.182, "c": 5.787}, "sites": [["Ba", "1a", 0, 0, 0], ["Fe", "1d", "1/3", "2/3", 0.5], ["Te", "1f", "2/3", "1/3", 0.5], ["O", "6l", -0.0037, 0.3862, 0.6893]], "relaxed_in": "r²SCAN+U (U = 2.5 eV on Fe)", "starting_structure": "a calculated one from the Alexandria database"}, "ground_state": {"method": "r²SCAN+U", "program": "dft", "energy_above_hull_meV_per_atom": 13, "magnetic_order": "ferromagnetic", "kind_of_order_is_decided_in_this_method": false}, "notes_on_the_results": {"notes": ["The longitudinal e is largest in size along the lattice's [1 −1 0], at −0.52 C/m². Of that, −0.05 comes from the electrons with the atoms held, and −0.47 from the atoms' shifts.", "A plate's most nearly longitudinal thickness vibration has a coupling k² of up to 1.1%, with the plate's normal along the lattice's [1 −1 0]. Along it, the static permittivity with the cell held is 15.4, and the stiffness against stretching is 185 GPa. A shear thickness vibration's k² is up to 5.6%, with the normal along (x, y, z) = (−0.88, 0.00, 0.48). Its motion is along (x, y, z) = (0.00, 1.00, 0.00), with an e of 0.44 C/m² in size and a stiffness at zero field of 26.7 GPa. The static permittivity along that normal is 13.7.", "In a film that its substrate holds in the plane, the transverse coefficient e₃₁,f, which is the charge on its faces for a stretch in the plane, is up to 0.81 C/m² in size, with the film's normal along the lattice's [1 −1 0]. With that normal, e₃₁,f is +0.81 C/m² for a stretch along (x, y, z) = (0.49, 0.85, −0.21), against +0.11 for one across that. Of the +0.81, +0.06 comes from the electrons with the atoms held, and +0.75 from the atoms' shifts. The harvesting figure e₃₁,f²/ε is up to 4.7 GPa, with the normal along the lattice's [1 −1 0], where the film's relative permittivity is 15.6.", "In size, the largest longitudinal d is 8.4 pC/N, along the lattice's [1 −1 0]. The largest voltage coefficient g of a plate with electrodes on its faces, which is d over the free crystal's permittivity, both along its normal, is 57.3 mV m/N, along the lattice's [1 −1 0]. The largest shear coefficient of any cut is 19.3 pC/N in size, with the field along (x, y, z) = (−0.94, 0.00, 0.34), and the shear in a plane that contains the field. The crystal isn't polar, so an equal pressure on all sides gives no polarisation.", "For comparison, the crystal was relaxed again and calculated wholly in PBEsol, with a U of 3.5 eV on Fe. Its volume there is 1.1% smaller. Its gap on the k-mesh is then 0.39 eV. That gives a largest longitudinal e of 0.99 C/m² and d of 41.9 pC/N. That relaxation, and any run in PBEsol with phonons or Berry phases, count in this record's times, but not in its values.", "The remaining notes are on the crystal's structure and ground state.", "The magnetic order is undecided, since the lowest states are too close to rank with confidence.", "A distortion to a lower symmetry strains the crystal by up to 2.6% and shifts atoms by up to 0.08 Å, which is averaged out in the structure that is given."]}, "run_times": {"this_property": ["r²SCAN+U finite-difference Γ-point phonons with their ground state (9 atoms, 300 k-points, spin-polarised): 4.2 min on 16 vCPUs (AMD EPYC).", "r²SCAN+U single point with Berry-phase polarisation, 37 runs (9 atoms, spin-polarised): from 15 s (448 k-points) to 44 s (648 k-points) on 16 vCPUs (AMD EPYC), summing to 16 min.", "HSE06 single point (9 atoms, 60 k-points, spin-polarised): 2.9 min on 16 vCPUs (AMD EPYC).", "HSE06 DFPT permittivity and Born charges with their ground state (9 atoms, 60 k-points, further k-points of its own for the field's response, spin-polarised): 4.7 min on 32 vCPUs (AMD EPYC).", "PBEsol+U single point, 13 runs (9 atoms, spin-polarised): from 6 s (45 k-points, light settings) to 33 s (384 k-points) on 4 vCPUs (AMD EPYC), summing to 2.8 min.", "PBEsol+U search for the lowest filling of the orbitals, 2 runs (9 atoms, 3×3×3 k-mesh, spin-polarised, light settings): 8 to 9 s each on 4 vCPUs (AMD EPYC).", "PBEsol+U relaxation, 2 runs (9 atoms, spin-polarised): 12 s (300 k-points, 2 steps) and 21 s (144 k-points, 9 steps) on 16 vCPUs (AMD EPYC).", "PBEsol+U single point with band energies (9 atoms, 300 k-points, bands at 277 k-points, spin-polarised): 34 s on 16 vCPUs (AMD EPYC).", "PBEsol+U single point with band energies, 2 runs (9 atoms, 300 k-points, spin-polarised): 24 s (bands at 21 k-points) and 25 s (bands at 15 k-points) on 4 vCPUs (AMD EPYC).", "PBEsol+U DFPT Γ-point phonons, permittivity and Born charges with their ground state (9 atoms, 300 k-points, further k-points of its own for the field's response, spin-polarised): 2.5 min on 16 vCPUs (AMD EPYC).", "PBEsol+U single point with Berry-phase polarisation, 9 runs (9 atoms, 648 k-points, spin-polarised): 20 to 35 s each on 16 vCPUs (AMD EPYC), summing to 4.0 min.", "Together these used 11 vCPU-hours."]}}